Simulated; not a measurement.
{"formula": "PtGaTaO6", "space_group": "P4_2nm", "property": "spontaneous polarisation and its reversal", "method": {"name": "r²SCAN, with a search for a non-polar structure from which the Berry phase could be followed, at 0 K", "program": "The DFT code, with our own scripts for that search", "known_error": "The search can miss a real ferroelectric, as in our tests it did NaNO₂, which reverses by turning its groups."}, "notes": ["The values leave out spin–orbit coupling.", "The remaining notes are on the crystal's structure and ground state.", "In our tests on compounds of Rh, Ir, Pd, Pt or Au with oxygen or a halogen, the gap in r²SCAN was typically 30 to 50% narrower than HSE06's, which may itself be too wide."], "structure": {"cell": {"a": 4.619, "c": 9.177}, "sites": [["Pt", "2a", 0, 0, 0], ["Ga", "2a", 0, 0, 0.3332], ["Ta", "2a", 0, 0, 0.6669], ["O", "4c", 0.1928, 0.1928, 0.169], ["O", "4c", 0.1939, 0.1939, 0.5015], ["O", "4c", 0.1982, 0.1982, 0.829]], "relaxed_in": "r²SCAN", "starting_structure": "a calculated one from the Alexandria database"}, "values": {"spontaneous_polarisation_μC_per_cm2": null, "switching_barrier_upper_bound_meV_per_atom": null, "polar_well_depth_upper_bound_meV_per_atom": null, "ideal_switching_field_upper_bound_MV_per_cm": null}, "ground_state": {"method": "r²SCAN", "program": "dft", "energy_above_hull_meV_per_atom": 27, "magnetic_order": "none"}, "notes_on_the_results": {"notes": ["No polarisation is given. It would be the change from a non-polar structure that lies halfway between the crystal and a copy with its whole polarisation reversed. No such structure was found in the crystal's own cell that the atoms could reach by moving directly, without colliding. A non-polar structure that leads to no such copy may still lie nearby. Each atom is taken straight to a nearby place of its kind in the reversed copy, so routes on which a group turns far, and most on which layers slide, aren't tried."]}}